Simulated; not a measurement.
{"formula": "Na3As", "space_group": "P6_3/mmc", "property": "point defect", "of": {"defect": "Li on Na's site", "site": ["Na", "2b", 0, 0, 0.25]}, "method": {"name": "r²SCAN supercell at one k-point, searched from several starting structures in PBEsol, corrected for its size, and set against HSE06's band edges", "program": "VASP 6.6.1, with our DFT code for the band edges and the permittivity, and pydefect 0.10.1 for the correction"}, "notes": ["Aligned by the mean electrostatic potential, HSE06's valence-band top lies 0.23 eV below r²SCAN's, and its conduction-band bottom 0.18 eV below r²SCAN's, whose gap is 0.69 eV with the supercell's settings. Unless it is said below, a deep level stays put while those edges move, so its depth changes by that edge's shift.", "An electron that might trap itself beside it wasn't sought. Only the nearest neighbours are listed, so longer bonds may be left out."], "caution": "Some of these results are doubtful; see the notes after them.", "structure": {"cell": {"a": 5.04, "c": 8.976}, "sites": [["Na", "2b", 0, 0, 0.25], ["Na", "4f", "1/3", "2/3", 0.5808], ["As", "2c", "1/3", "2/3", 0.25]], "relaxed_in": "r²SCAN", "starting_structure": "a calculated one from the Materials Project"}, "values": {"host_band_gap_eV": 0.74, "stable_charges": [0], "transition_levels": [], "formation_energy_with_fermi_level_at_valence_band_top_eV": {"0": 0.13}, "formation_energy_with_fermi_level_in_mid_gap_eV": 0.13, "growth_for_these_energies": {"favours_the_defect": "most", "chemical_potentials_from_elements_at_0_K_eV": {"Li": -0.38, "Na": 0.0}, "in_equilibrium_with": ["solid Na₂LiAs from OQMD"]}}, "ground_state": {"method": "r²SCAN", "program": "our DFT code", "energy_above_hull_meV_per_atom": 0, "magnetic_order": "none"}, "notes_on_the_results": {"notes": ["Charges from +2 to −2 were calculated, in a supercell of 48 atoms whose images lie 10.1 Å apart. There, at one mean-value k-point, away from Γ, VASP relaxed 18 defect structures with PBEsol, and then, with r²SCAN, the best at each charge that the defect held. A relaxation stops, often at its first step in the second functional, once it is predicted to gain under 4 meV more in the first or 8 meV in the second, and that gain is counted. One that runs out of steps may have up to 50 meV left. The size correction (after Kumagai and Oba) uses a static permittivity of 12.2 to 13.4 by axis. Of two sites it is on the one that is lowest at a charge of 0, by 0.19 eV in PBEsol. Its other charges were started only there, and on another site its levels may differ.", "The defect is neutral at every Fermi level, with no level in the gap. No positive state was found to be stable in the gap (though the crossing (+2/0) lies only 0.49 eV inside the valence band).", "At a charge of 0, it has 3 As at 2.76 Å and 6 Na at 3.15 to 3.21 Å, where Na had 3 As at 2.91 Å and 6 Na at 3.28 Å.", "These numbers aren't settled, and are only for information. With the Fermi level at the valence-band top, the formation energy came out at 1.10 eV at a charge of +2.", "The remaining notes are on the crystal's structure and ground state.", "At its size, the gap in r²SCAN is typically 20 to 40% too narrow, by our tests, and can be under half the real one."], "on_the_method": {"known_error": "This sort of defect wasn't checked systematically, but donors' levels deeper than 0.1 eV were 0.4 eV from measured ones on average, and anion vacancies' 0.6 eV; formation energies were 0.5 eV off for Schottky and Frenkel pairs, nearly all in halides, and a like calculation of neutral oxygen vacancies was 0.8 eV off."}}, "run_times": {"this_property": ["Our DFT code, r²SCAN single point (8 atoms, 75 k-points): 5 s on 4 vCPUs (Intel Xeon).", "Our DFT code, HSE06 single point with band energies (8 atoms, 81 k-points, bands at 1 k-point): 29 s on 16 vCPUs (Intel Xeon).", "Our DFT code, r²SCAN single point with band energies (8 atoms, 144 k-points, bands at 4 k-points): 8 s on 4 vCPUs (Intel Xeon).", "Our DFT code, r²SCAN DFPT Γ-point phonons, permittivity and Born charges with their ground state (8 atoms, 320 k-points, further k-points of its own for the field's response): 54 s on 16 vCPUs (Intel Xeon).", "pydefect, finite-size charge corrections, 17 runs: 2 to 3 s each on 4 vCPUs (AMD EPYC), summing to 43 s.", "Its runs, timed or not, include those on the perfect crystal, and any on an element, but not those behind its hull of competing phases."]}}